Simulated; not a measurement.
{"material": "Fm-3m Pt(111) on C2/m CoGe(100)", "family": "joints between two conductors", "design": {"substrate": "CoGe", "film": "Pt", "fit": 1}, "method": "One abrupt interface between two stoichiometric slabs in vacuum, at 0 K, with the film strained to the substrate. Indices are on the axes of each space group's standard setting. Each crystal was relaxed beforehand in r²SCAN+rVV10 in VASP. The learned potential PET-MAD ranked its faces and endings, and with D3 chose the arrangement, and but for magnetic metals and some other magnets set the film's thinning and inner displacements and each slab's far face, which DFT holds as they are. r²SCAN+rVV10 in our DFT code (PAW, 480 eV, dipole correction) relaxed up to 6 Å on each side of the interface, and the same atoms of each slab alone, for up to three pairs of endings. The values are those of the pair with the highest work of separation less the cost of its two cuts, which is the potential's less what the bare slabs gain in DFT.", "check_against_measurements": {"summary": "The works were compared with published values for 30 pairs. The 6 pairs of solid elements, whose values rest on estimated surface energies, were 0.27 J/m² off (root mean square), but the 24 of a metal on a carbide, nitride or boride, mostly measured as liquid drops and then raised by 28% (the median by which the solid metals' calculated surface energies exceed their liquids' measured surface tensions), were 1.3 J/m² too high on average, and their differences hardly beat predicting none (1.15 against 1.26 J/m²). The work functions of 41 faces, nearly all of elements, were 0.31 eV off, and 0.11 eV too low on average. Works between other compounds, and the distance, are unchecked. About a fifth of the library was added after this comparison: most of its magnets, ordered alloys and semimetals, every crystal of over 24 atoms, and those with Pr, Nd or a noble gas.", "properties": {"work of separation": {"bar": "missed, with an error in a change of 1.18 J/m², against a bar of 0.45 and 1.44 for predicting no change", "least_change_taken_as_resolved": "1.45 J/m²"}, "contact potential": {"bar": "missed, with an error in a change of 0.41 eV, against a bar of 0.30 and 0.82 for predicting no change", "least_change_taken_as_resolved": "0.45 eV"}}}, "warnings": ["Nothing tests how far the two crystals would react in time, or whether this interface could be grown. Other faces, endings or oxygen contents can give very different values."], "substrate": {"formula": "CoGe", "space_group": "C2/m", "lattice_lengths_A": [11.555, 3.704, 4.861], "face": "(100)", "cells_in_the_ending": 1, "outer_planes_before_relaxing": "CoGe, CoGe at 1.4 Å, Ge at 2.8 Å", "on_the_relaxed_bare_face": "each element's outermost atom lies at a depth of 0.0 Å for Ge and 0.4 Å for Co", "bare_work_function_eV": 4.74}, "film": {"formula": "Pt", "space_group": "Fm-3m", "lattice_lengths_A": [3.935, 3.935, 3.935], "face": "(111)", "cells_in_the_ending": 1, "outer_planes_before_relaxing": "Pt, Pt at 2.3 Å", "note": "The lattice lengths are the unstrained crystal's, and the bare levels the strained film's.", "bare_work_function_eV": 5.84}, "fit": "8 cells of Pt(111) on 3 of CoGe(100), with [1-21] along [001], in 54.0 Å² and 120 atoms; the film is strained by +0.9% and −0.2% in the plane and −0.3% along its normal", "values": {"work_of_separation_J_per_m2": 3.67, "shortest_distance_across_A": 2.42, "contact_potential_eV": 1.09}, "standard_errors": {"contact_potential_eV": 0.04}, "definitions": {"work_of_separation_J_per_m2": "The energy to part the interface into two relaxed slabs, with the film still strained.", "shortest_distance_across_A": "The shortest distance between an atom of the substrate and one of the film.", "contact_potential_eV": "The film's work function less the substrate's, on the bare faces that join.", "standard_errors": "Rough allowances for tied endings, a field in a slab, charge in r²SCAN's bands or a semimetal's gap on the k-mesh. They aren't statistical, and leave out the method's own error."}, "search": ["the learned potential PET-MAD, with D3's dispersion, relaxed 32 placings of 2 pairs of endings, and has a work of separation of 3.78 J/m² for this one", "CoGe ends, before relaxing and in one cell of its face, in CoGe, CoGe at 1.4 Å, Ge at 2.8 Å"], "other_endings": ["in the same DFT with CoGe ending in Ge, Co₂ at 0.8 Å, Ge at 1.6 Å, CoGe at 3.0 Å, which ranks 0.00 J/m² behind: contact potential +1.17 eV and work of separation 3.67 J/m², with a bare work function of 4.67 eV for CoGe and Pt–Ge nearest across (its joined cell's furthest atom, of Co, moved 0.26 Å)", "another pair of endings ties with the first, in this ranking or in the potential's alone, so its values could have come first"], "bonding": "shortest distance across 2.42 Å (Pt–Ge, the film's atom first); contacts within 1.17 times their covalent radii and 0.7 Å of both atoms' shortest: Pt–Ge 16.7 per nm² at 2.42–2.94 Å, Pt–Co 20.4 per nm² at 2.46–2.89 Å", "structure": {"cell_A": [[0.0, 4.861, 0.0], [-11.112, 0.0, 0.0], [0.0, 0.0, 43.2]], "symbols": "Ge Co Co Ge Ge Co Co Ge Ge Co Co Ge Ge Co Co Ge Ge Co Co Ge Ge Co Co Ge Ge Co Co Ge Ge Co Co Ge Ge Co Co Ge Ge Co Co Ge Ge Co Co Ge Ge Co Co Ge Ge Co Co Ge Ge Co Co Ge Ge Co Co Ge Ge Co Co Ge Ge Co Co Ge Ge Co Co Ge Pt Pt Pt Pt Pt Pt Pt Pt Pt Pt Pt Pt Pt Pt Pt Pt Pt Pt Pt Pt Pt Pt Pt Pt Pt Pt Pt Pt Pt Pt Pt Pt Pt Pt Pt Pt Pt Pt Pt Pt Pt Pt Pt Pt Pt Pt Pt Pt", "substrate_atoms": 72, "positions_from_the_learned_potential_A": [[-7.41, 3.12, 7.25], [-5.56, 1.95, 7.96], [-5.56, 4.34, 7.9], [-7.41, 0.68, 8.6], [-5.56, 3.18, 9.98], [-5.56, 0.74, 10.13], [-7.41, 4.12, 11.3], [-7.41, 1.69, 11.45], [-5.56, 4.17, 12.75], [-7.41, 2.94, 13.54], [-7.41, 0.51, 13.54], [-5.56, 1.71, 14.34], [-7.41, 4.17, 15.64], [-7.41, 1.73, 15.78], [-5.56, 0.25, 17.0], [-5.56, 2.67, 17.14], [-7.41, 0.28, 18.45], [-5.56, 3.91, 19.25], [-5.55, 1.48, 19.24], [-7.41, 2.65, 20.02], [-5.49, 0.3, 21.31], [-5.51, 2.69, 21.54], [-7.4, 1.22, 22.42], [-7.4, 3.69, 22.64], [-3.71, 3.12, 7.25], [-1.86, 1.95, 7.96], [-1.86, 4.34, 7.9], [-3.71, 0.68, 8.6], [-1.85, 3.18, 9.98], [-1.85, 0.74, 10.13], [-3.7, 4.12, 11.3], [-3.71, 1.69, 11.45], [-1.85, 4.17, 12.75], [-3.7, 2.94, 13.54], [-3.7, 0.51, 13.54], [-1.85, 1.71, 14.34], [-3.7, 4.17, 15.64], [-3.7, 1.73, 15.78], [-1.85, 0.25, 17.0], [-1.85, 2.67, 17.14], [-3.71, 0.28, 18.44], [-1.85, 3.92, 19.22], [-1.85, 1.48, 19.21], [-3.7, 2.68, 19.97], [-1.85, 0.32, 21.29], [-1.85, 2.71, 21.44], [-3.63, 1.16, 22.61], [-3.67, 3.66, 22.68], [-0.0, 3.12, 7.25], [-9.26, 1.95, 7.96], [-9.26, 4.34, 7.9], [-0.0, 0.68, 8.6], [-9.26, 3.18, 9.98], [-9.26, 0.74, 10.13], [-0.0, 4.12, 11.3], [-0.0, 1.69, 11.45], [-9.26, 4.17, 12.75], [0.0, 2.94, 13.54], [0.0, 0.51, 13.54], [-9.26, 1.71, 14.34], [0.0, 4.17, 15.64], [0.0, 1.73, 15.78], [-9.26, 0.25, 17.0], [-9.26, 2.67, 17.14], [-11.1, 0.28, 18.44], [-9.25, 3.91, 19.25], [-9.26, 1.48, 19.24], [-11.11, 2.68, 19.98], [-9.31, 0.3, 21.32], [-9.29, 2.69, 21.55], [-0.06, 1.17, 22.6], [-0.04, 3.67, 22.68], [-7.37, 1.68, 35.95], [-5.98, 0.87, 33.67], [-8.76, 2.49, 31.43], [-7.37, 1.7, 29.16], [-5.99, 0.91, 26.89], [-5.91, 2.46, 24.3], [-10.14, 1.68, 35.95], [-8.76, 0.87, 33.67], [-0.42, 2.49, 31.43], [-10.13, 1.69, 29.19], [-8.76, 0.91, 26.89], [-8.85, 2.47, 24.32], [-8.75, 4.11, 35.95], [-7.37, 3.3, 33.67], [-10.15, 0.06, 31.43], [-8.75, 4.12, 29.18], [-7.38, 3.3, 26.8], [-7.38, 0.12, 24.68], [-1.81, 1.68, 35.95], [-0.42, 0.87, 33.67], [-3.2, 2.49, 31.43], [-1.82, 1.68, 29.21], [-0.43, 0.87, 26.98], [-0.47, 2.5, 24.75], [-0.42, 4.11, 35.95], [-10.14, 3.3, 33.67], [-1.81, 0.06, 31.43], [-0.42, 4.11, 29.21], [-10.1, 3.32, 26.92], [-10.15, 0.07, 24.67], [-4.59, 1.68, 35.95], [-3.2, 0.87, 33.67], [-5.98, 2.49, 31.43], [-4.62, 1.69, 29.19], [-3.21, 0.87, 26.97], [-3.17, 2.51, 24.75], [-3.2, 4.11, 35.95], [-1.81, 3.3, 33.67], [-4.59, 0.06, 31.43], [-3.22, 4.11, 29.21], [-1.82, 3.33, 26.97], [-1.82, 0.16, 24.52], [-5.98, 4.11, 35.95], [-4.59, 3.3, 33.67], [-7.37, 0.06, 31.43], [-6.0, 4.12, 29.17], [-4.65, 3.31, 26.91], [-4.6, 0.06, 24.68]], "relaxed_positions_A": [[-7.41, 3.12, 7.25], [-5.56, 1.95, 7.96], [-5.56, 4.34, 7.9], [-7.41, 0.68, 8.6], [-5.56, 3.18, 9.98], [-5.56, 0.74, 10.13], [-7.41, 4.12, 11.3], [-7.41, 1.69, 11.45], [-5.56, 4.17, 12.75], [-7.41, 2.94, 13.54], [-7.41, 0.51, 13.54], [-5.56, 1.71, 14.34], [-7.41, 4.17, 15.64], [-7.41, 1.73, 15.78], [-5.56, 0.25, 17.0], [-5.56, 2.67, 17.14], [-7.41, 0.27, 18.45], [-5.56, 3.89, 19.25], [-5.55, 1.47, 19.24], [-7.41, 2.64, 20.01], [-5.51, 0.3, 21.32], [-5.53, 2.68, 21.54], [-7.4, 1.19, 22.47], [-7.4, 3.68, 22.64], [-3.71, 3.12, 7.25], [-1.86, 1.95, 7.96], [-1.86, 4.34, 7.9], [-3.71, 0.68, 8.6], [-1.85, 3.18, 9.98], [-1.85, 0.74, 10.13], [-3.7, 4.12, 11.3], [-3.71, 1.69, 11.45], [-1.85, 4.17, 12.75], [-3.7, 2.94, 13.54], [-3.7, 0.51, 13.54], [-1.85, 1.71, 14.34], [-3.7, 4.17, 15.64], [-3.7, 1.73, 15.78], [-1.85, 0.25, 17.0], [-1.85, 2.67, 17.14], [-3.71, 0.27, 18.44], [-1.85, 3.91, 19.23], [-1.85, 1.47, 19.21], [-3.7, 2.67, 19.98], [-1.85, 0.3, 21.3], [-1.85, 2.69, 21.44], [-3.64, 1.15, 22.62], [-3.68, 3.66, 22.7], [-0.0, 3.12, 7.25], [-9.26, 1.95, 7.96], [-9.26, 4.34, 7.9], [-0.0, 0.68, 8.6], [-9.26, 3.18, 9.98], [-9.26, 0.74, 10.13], [-0.0, 4.12, 11.3], [-0.0, 1.69, 11.45], [-9.26, 4.17, 12.75], [0.0, 2.94, 13.54], [0.0, 0.51, 13.54], [-9.26, 1.71, 14.34], [0.0, 4.17, 15.64], [0.0, 1.73, 15.78], [-9.26, 0.25, 17.0], [-9.26, 2.67, 17.14], [-11.11, 0.27, 18.44], [-9.26, 3.89, 19.25], [-9.26, 1.47, 19.25], [-11.11, 2.66, 19.99], [-9.3, 0.3, 21.32], [-9.28, 2.68, 21.54], [-0.06, 1.15, 22.62], [-0.02, 3.66, 22.69], [-7.38, 1.69, 35.96], [-5.99, 0.88, 33.68], [-8.77, 2.5, 31.44], [-7.38, 1.71, 29.18], [-5.99, 0.89, 26.93], [-5.95, 2.5, 24.37], [-10.15, 1.69, 35.96], [-8.77, 0.88, 33.68], [-0.43, 2.5, 31.44], [-10.14, 1.69, 29.21], [-8.77, 0.89, 26.93], [-8.82, 2.5, 24.39], [-8.76, 4.12, 35.96], [-7.38, 3.31, 33.68], [-10.16, 0.07, 31.44], [-8.75, 4.13, 29.19], [-7.38, 3.28, 26.85], [-7.38, 0.12, 24.69], [-1.82, 1.69, 35.96], [-0.43, 0.88, 33.68], [-3.21, 2.5, 31.44], [-1.82, 1.68, 29.22], [-0.44, 0.85, 26.99], [-0.46, 2.5, 24.77], [-0.43, 4.12, 35.96], [-10.15, 3.31, 33.68], [-1.82, 0.07, 31.44], [-0.42, 4.11, 29.22], [-10.12, 3.29, 26.95], [-10.15, 0.08, 24.7], [-4.6, 1.69, 35.96], [-3.21, 0.88, 33.68], [-5.99, 2.5, 31.44], [-4.61, 1.69, 29.21], [-3.2, 0.85, 26.99], [-3.19, 2.5, 24.77], [-3.21, 4.12, 35.96], [-1.82, 3.31, 33.68], [-4.6, 0.07, 31.44], [-3.22, 4.11, 29.22], [-1.82, 3.31, 26.99], [-1.83, 0.15, 24.53], [-5.99, 4.12, 35.96], [-4.6, 3.31, 33.68], [-7.38, 0.07, 31.44], [-6.0, 4.13, 29.18], [-4.64, 3.29, 26.95], [-4.61, 0.08, 24.71]], "largest_force_eV_per_A": 0.03}, "run_times": ["structure search with the learned potential PET-MAD and D3 (120 atoms): 196 s on 16 vCPUs (AMD EPYC).", "r²SCAN+rVV10 relaxation of a slab in our DFT code, 5 runs (48 to 120 atoms): 51 to 762 s each on 16 vCPUs (AMD EPYC).", "r²SCAN+rVV10 single point of a slab in our DFT code, 2 runs (120 atoms): 362 to 369 s each on 60 vCPUs (Intel Xeon).", "r²SCAN+rVV10 single point of a slab in our DFT code, 3 runs (48 to 72 atoms): 39 to 376 s each on 16 vCPUs (AMD EPYC, Intel Xeon)."]}